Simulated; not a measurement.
{"formula": "C13H13BrN2O3", "space_group": "P-1", "property": "spin–orbit splittings at the band edges", "method": {"name": "r²SCAN with spin–orbit coupling", "program": "dft", "known_error": "In our tests on 11 semiconductors with no atom heavier than tellurium, r²SCAN's split-off energies were typically 5% under the measured ones (in Carrier and Wei, arXiv:cond-mat/0403409), while its gaps are usually too narrow, and its spin splittings have had only one test against measurement (Sakano et al., arXiv:1205.3005)."}, "notes": ["The bands, and so the gap, were made self-consistent with spin–orbit coupling, with no atom moved.", "The crystal has an inversion, which with time reversal keeps every level twofold, so no band's spins are split.", "Coordinates of k are in the reciprocal axes of the conventional cell.", "The remaining notes are on the crystal's structure and ground state.", "In a crystal of molecules, the gap in r²SCAN+rVV10 was typically 35 to 45% narrower than by G₀W₀ in our tests."], "structure": {"cell": {"a": 8.25, "b": 8.645, "c": 10.041, "alpha": 100.05, "beta": 106.03, "gamma": 109.21}, "sites": [["C", "2i", 0.0245, 0.3118, 0.1073], ["C", "2i", 0.1315, 0.6415, 0.9305], ["C", "2i", 0.1863, 0.5502, 0.832], ["C", "2i", 0.191, 0.4213, 0.6098], ["C", "2i", 0.1978, 0.1781, 0.022], ["C", "2i", 0.2258, 0.09, 0.4237], ["C", "2i", 0.2272, 0.0004, 0.526], ["C", "2i", 0.2608, 0.6724, 0.0667], ["C", "2i", 0.2747, 0.7617, 0.2129], ["C", "2i", 0.3828, 0.2294, 0.4415], ["C", "2i", 0.3869, 0.0525, 0.6455], ["C", "2i", 0.4526, 0.8094, 0.3344], ["C", "2i", 0.4586, 0.7217, 0.4388], ["H", "2i", 0.1011, 0.0524, 0.3308], ["H", "2i", 0.1096, 0.3894, 0.4957], ["H", "2i", 0.1063, 0.8913, 0.5137], ["H", "2i", 0.162, 0.681, 0.2395], ["H", "2i", 0.1766, 0.0869, 0.0846], ["H", "2i", 0.1986, 0.3073, 0.639], ["H", "2i", 0.1976, 0.1173, 0.9175], ["H", "2i", 0.2496, 0.8767, 0.2052], ["H", "2i", 0.3282, 0.2872, 0.0826], ["H", "2i", 0.3303, 0.5141, 0.6345], ["H", "2i", 0.3346, 0.6138, 0.4238], ["H", "2i", 0.3789, 0.2995, 0.3621], ["H", "2i", 0.4876, 0.5967, 0.114], ["O", "2i", 0.048, 0.2325, 0.99], ["O", "2i", 0.1006, 0.4948, 0.689], ["O", "2i", 0.1263, 0.3399, 0.2306], ["N", "2i", 0.3348, 0.5263, 0.8993], ["N", "2i", 0.3763, 0.6026, 0.0427], ["Br", "2i", 0.3834, 0.9266, 0.7836]], "relaxed_in": "r²SCAN+rVV10", "starting_structure": "a measured one from the Crystallography Open Database"}, "values": {"r²SCAN_gap_without_the_coupling_eV": 4.14, "r²SCAN_gap_with_the_coupling_eV": 4.14, "valence_top_at": "near k = (0.25, −0.38, 0.33)", "conduction_bottom_at": "zone-boundary point k = (−0.5, 0.5, 0.5)", "valence_spin_splitting_meV": 0, "valence_spin_splitting_coefficient_α_eV_Å": 0, "conduction_spin_splitting_meV": 0, "conduction_spin_splitting_coefficient_α_eV_Å": 0}, "ground_state": {"method": "r²SCAN+rVV10", "program": "dft", "energy_above_hull_meV_per_atom": 273, "magnetic_order": "none"}, "notes_on_the_results": {"notes": ["Without the coupling, neither edge is a threefold level that lies clear of the other bands, so no split-off energy is given."]}, "run_times": {"this_property": ["r²SCAN single point, 2 runs (64 atoms): 8 s (18 k-points) and 26 s (75 k-points) on 16 vCPUs.", "r²SCAN single point with band energies, 3 runs (64 atoms, 18 k-points): from 16 s (bands at 30 k-points) to 38 s (bands at 98 k-points) on 16 vCPUs, summing to 90 s.", "r²SCAN+SOC single point with band energies (64 atoms, 18 k-points, with a search for the band edges over many further k-points): 26 s on 16 vCPUs (AMD EPYC).", "Together these used 40 vCPU-minutes."]}}